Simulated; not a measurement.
{"formula": "K2NaH2IO6·4H2O", "space_group": "P-1", "property": "band gap under pressure", "method": {"name": "r²SCAN+rVV10, from cells of slightly less and more volume with the shape and atoms relaxed, at 0 K", "program": "dft", "known_error": "In our tests of r²SCAN on nine mostly stiff crystals without moments, the gap's dE/d ln V was on average 1.0 eV from the measured one and its dE/dP 7 meV per GPa, though a soft crystal's error per GPa can be many times that."}, "notes": ["The slopes leave out spin–orbit coupling, which can change them.", "The remaining notes are on the crystal's structure and ground state.", "The gap in r²SCAN+rVV10 is typically 20 to 30% too narrow, by our tests."], "structure": {"cell": {"a": 6.637, "b": 7.274, "c": 10.571, "alpha": 97.63, "beta": 107.85, "gamma": 93.65}, "sites": [["K", "2i", 0.0605, 0.3123, 0.1479], ["K", "2i", 0.122, 0.3521, 0.6257], ["Na", "2i", 0.2743, 0.805, 0.2335], ["H", "2i", 0.0754, 0.097, 0.3815], ["H", "2i", 0.1639, 0.1535, 0.8649], ["H", "2i", 0.1885, 0.3655, 0.9313], ["H", "2i", 0.3149, 0.1148, 0.389], ["H", "2i", 0.3089, 0.0234, 0.572], ["H", "2i", 0.3553, 0.6217, -0.0111], ["H", "2i", 0.3627, 0.6459, 0.4705], ["H", "2i", 0.3464, 0.0181, 0.0405], ["H", "2i", 0.3823, 0.4743, 0.3707], ["H", "2i", 0.4295, 0.5079, 0.1095], ["I", "2i", 0.367, 0.8279, 0.7518], ["O", "2i", 0.0879, 0.2677, 0.867], ["O", "2i", 0.1014, 0.7428, 0.633], ["O", "2i", 0.2026, 0.0271, 0.4006], ["O", "2i", 0.262, 0.9561, 0.8761], ["O", "2i", 0.3011, 0.5828, 0.3759], ["O", "2i", 0.3118, 0.5785, 0.0629], ["O", "2i", 0.344, 0.0635, 0.1334], ["O", "2i", 0.3672, 0.0594, 0.6713], ["O", "2i", 0.3824, 0.6184, 0.8344], ["O", "2i", 0.5082, 0.7292, 0.6349]], "relaxed_in": "r²SCAN+rVV10", "starting_structure": "a measured one from the Crystallography Open Database"}, "values": {"gap_slope_with_pressure_meV_per_GPa": 67.9, "gap_slope_with_log_volume_eV": -2.2, "least_direct_gap_slope_with_log_volume_eV": -2.2, "hydrostatic_bulk_modulus_GPa": 32.5}, "ground_state": {"method": "r²SCAN+rVV10", "program": "dft", "energy_above_hull_meV_per_atom": 0, "band_gap_eV": 3.51, "band_gap_with_spin_orbit_eV": 3.52, "magnetic_order": "none"}, "notes_on_the_results": {"notes": ["With 2% less and more volume (steps of 0.02 in ln V), and the shape and atoms relaxed, the pressure changes by +0.66 and −0.64 GPa, which is a bulk modulus of 32.5 GPa. Each 1% of volume changes a by 0.64%, b by 0.07% and c by 0.38%, and the angles too.", "The r²SCAN+rVV10 gap changes by +43 meV when squeezed and by −45 meV when stretched, so dE/d ln V is −2.20 eV and dE/dP is 67.9 meV per GPa.", "The gap stays direct, so the least direct gap has nearly the same slope."]}, "run_times": {"this_property": ["r²SCAN+rVV10 relaxation in a fixed cell, 11 runs (48 atoms, 90 k-points): from 54 s (5 steps) to 96 s (8 steps) on 16 vCPUs (AMD EPYC), summing to 14 min.", "r²SCAN+rVV10 single point with band energies, 3 runs (48 atoms, 24 k-points, bands at 48 k-points): 17 to 18 s each on 16 vCPUs (AMD EPYC), summing to 53 s.", "Together these used 3.9 vCPU-hours."]}}